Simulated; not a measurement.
{"formula": "Na2O", "space_group": "Fm-3m", "property": "relaxed structure and formation energy", "method": {"name": "r²SCAN", "program": "dft", "known_error": "On oxides and halides in our tests, it missed measured formation enthalpies by 0.07 eV per atom and volumes by 1% on average. Its competing phases and elements may have used one too. Put on one zero, their energies agreed within 0.13 meV per atom in nine of ten, but about one magnetic run in fifty ended in another state."}, "notes": ["A learned potential took the relaxation's first steps, and DFT finished it. No distortion of lower symmetry was looked for, except any that an order of spins or orbitals brings, so the crystal may be unstable against one.", "The hull is built from a list of measured and predicted phases of these elements, in the same method. Most of those were relaxed by a learned potential and then loosely by DFT, which in a few left the potential's cell as it was.", "The formation energy is relative to bcc Na and O₂ molecules.", "The gap in r²SCAN is typically 20 to 30% too narrow, by our tests."], "structure": {"cell": {"a": 5.498}, "sites": [["Na", "8c", 0.25, 0.25, 0.25], ["O", "4a", 0, 0, 0]], "relaxed_in": "r²SCAN", "before_relaxation": {"source": "a measured one from the Crystallography Open Database", "space_group": "Fm-3m", "cell": {"a": 5.55}, "sites": [["Na", "8c", 0.25, 0.25, 0.25], ["O", "4a", 0, 0, 0]]}}, "values": {"formation_energy_eV_per_atom": -1.356, "energy_above_hull_meV_per_atom": 0, "cohesive_energy_eV_per_atom": 3.02, "band_gap_eV": 2.62, "gap_is_direct": true, "least_direct_gap_eV": 2.62, "density_g_per_cm3": 2.48, "volume_Å3_per_atom": 13.85, "magnetic_order": "none", "dimensions_of_bonding": 3, "is_polar": false, "nearest_neighbours_Å": {"Na–O": 2.38}, "neighbours": {"Na": "4 O at 2.38 Å [NaO₄ tetrahedron]", "O": "8 Na at 2.38 Å [ONa₈ cube]"}, "shortest_distances_of_other_pairs_Å": {"Na–Na": 2.75}, "lowest_mixture_of_other_formulas": [{"formula": "Na3O", "space_group": "P6_3/mcm", "share_of_atoms": 0.667, "formation_energy_eV_per_atom": -0.862, "structure_is_by_analogy": true}, {"formula": "Na2O2", "space_group": "P-62m", "share_of_atoms": 0.333, "formation_energy_eV_per_atom": -1.196, "structure_is_from": "the Materials Project"}], "energy_above_that_mixture_meV_per_atom": -383}, "measured": ["Measured at an unlisted temperature: a = 5.550 Å (Zintl et al., Zeitschrift für Elektrochemie und angewandte physikalische Chemie 40, 588, 1934; COD 1010876). Cells that old were often given in kX units, and so may be 0.2% too short. The relaxed volume is 2.8% smaller.", "The measured enthalpy of formation is −1.433 eV per atom, taken here to be of the form with space group Fm-3m (quoted by Smith et al., The Journal of Chemical Thermodynamics, 2017).", "The measured heat capacity is 23.03 J/(K·mol of atoms), at 298 K (quoted by the CRC Handbook of Chemistry and Physics, 2000).", "The measured standard entropy is 25.03 J/(K·mol of atoms), at 298 K (quoted by the CRC Handbook of Chemistry and Physics, 2000).", "A measured enthalpy of formation is usually for about 298 K, and from the elements in their standard states. It includes zero-point motion and the heat that the compound and its elements take up from 0 K, which a calculated formation energy leaves out.", "Measured: cohesive energy 3.03 eV per atom (heats of formation).", "Measured: cohesive energy 210.8 kcal/mol (antifluorite).", "Measured: density 2.39 g/cm³ (298 K).", "Measured: density 2.395 g/cm³.", "Measured: density 2.36 g/cm³.", "Measured: formation enthalpy -414.22 kJ/mol (298.15 K).", "Measured: formation enthalpy -99 kcal/mol (298 K).", "Measured: formation enthalpy -99.4 kcal/mol (anti-fluorite, 298 K).", "Measured: volume 14.25 Å³/atom (diffraction)."], "notes_on_the_results": {"notes": ["Through its 4 O, Na shares edges with 6 Na, and corners with 16 Na (Na–O–Na 109 to 180°).", "Learned potentials relaxed some other structures of this formula and put them higher, and DFT didn't calculate them. The nearest are in space groups P4_2/mnm and Pnnm, and are estimated to lie about 65 and 65 meV per atom higher.", "The relaxed crystal is itself among the listed phases, one from the Materials Project, and the Materials Project or the COD lists a sample in its space group.", "No moments survive from a start with parallel spins.", "The band gap is direct, at Γ. The valence bands are as high at a point near k = (0.25, 0.25, 0), to within 0.01 eV. Here k is in the reciprocal axes of the conventional cell."]}, "run_times": {"relaxation_and_ground_state": ["r²SCAN single point, 2 runs (3 atoms): 4 s (1,024 k-points) and 5 s (6×6×6 k-mesh, spin-polarised) on 4 vCPUs (AMD EPYC).", "r²SCAN relaxation (3 atoms, 6×6×6 k-mesh, 4 steps): 4 s on 4 vCPUs (AMD EPYC).", "r²SCAN single point with band energies, 2 runs (3 atoms, 6×6×6 k-mesh): 4 s (bands at 69 k-points) and 4 s (bands at 9 k-points) on 4 vCPUs (AMD EPYC).", "Together these used 84 vCPU-seconds."]}}